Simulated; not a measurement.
{"formula": "La3Si2O8Cl", "space_group": "C2/c", "property": "Seebeck coefficient against doping and temperature", "of": {"carriers": "electrons"}, "method": {"name": "Boltzmann equation at a constant relaxation time, on HSE06's bands with spin–orbit coupling, as our own script fitted them to its levels and r²SCAN's", "program": "The DFT code and BoltzTraP2 26.3.1", "known_error": "In our only tests with gaps over 1 eV in r²SCAN, on three oxides and TiCoSb, whose gaps reach 2.2 eV, it fell short of all 14 measured coefficients, typically by a third."}, "notes": ["BoltzTraP2 interpolated the bands from 87 k-points that symmetry leaves distinct, and misses further points near the edges by about 3 meV.", "Each mass is that of one parabolic band with as many electrons and the same conductivity or Seebeck coefficient.", "The values without an axis are for grains of all orientations side by side. In so low a symmetry the axes are the conductivity's principal ones, which are found anew at each doping and temperature.", "While one sign of carrier conducts, the coefficient depends on how the relaxation time changes with energy, and not on its length. The second set of values has scattering in proportion to the density of states, which in doped crystals missed measurements by more, nearly always falling short, and sometimes had the wrong sign.", "The highest power factor is sought among the dopings of 10¹⁷ to 10²¹ per cm³ that give the coefficient the carriers' own sign, and leave the Fermi level within 0.5 eV of the gap.", "Doping only moves the Fermi level in the static crystal's bands, which is crude at 10²¹ per cm³. Phonon drag and polarons are left out, and whether the crystal can be so doped or so heated isn't calculated.", "The remaining notes are on the crystal's structure and ground state.", "The gap in r²SCAN is typically 20 to 30% too narrow, by our tests."], "caution": "Some of these results are doubtful; see the notes after them.", "values": {"seebeck_coefficient_microvolt_per_K": null}, "structure": {"cell": {"a": 14.547, "b": 6.53, "c": 8.855, "beta": 98.39}, "sites": [["La", "4e", 0, 0.0676, 0.25], ["La", "8f", 0.1849, 0.3963, 0.67], ["Si", "8f", 0.1583, 0.0557, 0.0265], ["O", "8f", 0.0789, 0.1209, 0.5323], ["O", "8f", 0.145, 0.2354, 0.1467], ["O", "8f", 0.1545, 0.1175, 0.8486], ["O", "8f", 0.2412, 0.4435, 0.4187], ["Cl", "4e", 0, 0.5257, 0.25]], "relaxed_in": "r²SCAN", "starting_structure": "a measured one from the Crystallography Open Database"}, "ground_state": {"method": "r²SCAN", "program": "dft", "energy_above_hull_meV_per_atom": 0, "magnetic_order": "none"}, "notes_on_the_results": {"notes": ["The fit to HSE06's levels misses by more than our check allows. So the figures are only a guide, and aren't counted as this crystal's values.", "The bands are r²SCAN's, corrected by a fit to HSE06's own levels at 60 k-points. Near the edges the fit misses a point that is left out of it by about 32 meV, on average.", "The bands have a gap of 6.95 eV, against a gap of 5.21 eV in r²SCAN with spin–orbit coupling. HSE06 places f bands only roughly, so these results would be unreliable if the narrow f bands of La lay near a band edge, which this calculation doesn't tell.", "Within 0.3 eV of their bottom, the conduction bands have minima at Γ (one valley) and at Γ (one valley, 0.07 eV higher). Near the conduction band's bottom the fit misses one of HSE06's own levels by 58 meV, so a valley there may be only the fit's, and the electrons' masses and coefficients may be well off."]}, "run_times": {"this_property": ["r²SCAN+SOC single point with band energies, 6 runs (28 atoms, 30 k-points): from 17 s (bands at 12 k-points) to 62 s (bands at 37 k-points) on 16 vCPUs, summing to 4.3 min.", "Gaussian-process model of a hybrid's correction to the bands, 5 runs: 1 to 3 s each on 4 vCPUs (AMD EPYC), summing to 9 s.", "HSE06+SOC single point with band energies, 9 runs (28 atoms, 15 k-points, bands at 6 k-points, light settings): 1.9 to 3.6 min each on 32 vCPUs (Intel Xeon), summing to 27 min.", "BoltzTraP2, band interpolation and Boltzmann transport (28 atoms, 48 bands, 87 irreducible k-points): 8 s on 4 vCPUs (AMD EPYC).", "BoltzTraP2, band interpolation and search for valleys (28 atoms, 48 bands, 87 irreducible k-points): 2 s on 4 vCPUs (AMD EPYC).", "Together these used 15 vCPU-hours."]}}